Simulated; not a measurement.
{"formula": "Sr2ZnSn2OS6", "space_group": "P-42_1m", "property": "an insulator's band gap by Slater's half-occupation idea, a semilocal stand-in for GW", "method": {"name": "the DFT-1/2 method, starting from the crystal as relaxed in r²SCAN", "program": "VASP 6.6.1; Quantum ESPRESSO 7.5 for the free atoms' tabulated potentials", "run_in": "PBEsol-1/2", "in_general": "Ferreira, Marques and Teles's method (2008) adds to PBEsol the change in an atom's potential on losing half an electron, cut off to give the widest gap. It is self-consistent, without spin–orbit coupling. Against Tran and Blaha's measured gaps (2017), ours average 0.3 eV too wide for 32 semiconductors (at worst 1.0), and too narrow for five wide-gap oxides (0.5), seven wide-gap halides (1.0), and copper(I) oxide and halides (0.9). Quantum ESPRESSO's atomic code gives that change in the potential, and VASP the levels. Our own scripts trim the change, add it to the PAW data, choose the shells and radii, and find the band edges.", "caveats": ["Its base functional and its rule for d shells were kept here partly because the alternatives overshot measured gaps further, and this crystal may have been among those compared."]}, "values": {"band_gap_in_PBEsol-1/2_in_eV": 2.87, "excess_of_the_least_direct_gap_over_the_band_gap_in_PBEsol-1/2_in_eV": 0}, "structure": {"cell": {"a": 9.702, "c": 6.367}, "sites": [["Sr", "4e", 0.1569, 0.6569, 0.4906], ["Zn", "2a", 0, 0, 0], ["Sn", "4e", 0.3669, 0.8669, 0.931], ["O", "2c", 0, 0.5, 0.2094], ["S", "4e", 0.3662, 0.8662, 0.2978], ["S", "8f", 0.0631, 0.1635, 0.2489]], "relaxed_in": "r²SCAN", "starting_structure": "a measured one from the Crystallography Open Database"}, "notes_on_the_results": {"notes": ["Band gap in PBEsol-1/2, by VASP, on the structure that r²SCAN gave: 2.87 eV, direct, at Γ.", "In plain PBEsol, the valence top's projection on the atoms' orbitals is 82% S p. Half an electron was taken from S 3p.", "The radius was scanned on a coarser k-mesh, where plain PBEsol gives a gap of 1.91 eV. With S 3p's potential cut off at 1.57, 1.83 and 2.14 Å, the gap is 2.65, 2.85 and 2.78 eV, so 1.90 Å was taken, at the peak of a curve through those.", "With the correction, the projection is 73% S p and 11% Zn d at the valence top, and 39% Sn s, 27% S p and 14% S s at the conduction bottom.", "Band gap in r²SCAN itself, by our DFT code in the ground state: 2.47 eV, indirect, from M to Γ."]}, "run_times": {"this_calculation": ["VASP, PBEsol-1/2 ground state and band-edge search, with the coarser runs that choose the correction (24 atoms, 16 k-points): 28 min on 16 vCPUs (AMD EPYC)."]}}